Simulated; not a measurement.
{"film": "amorphous In–Ga–Zn oxide (In:Ga:Zn = 3:1:2)", "defect": "one N in place of an O", "series": "N atoms in place of O in amorphous In–Ga–Zn oxide (In:Ga:Zn = 3:1:2), from site to site", "method": "Plane-wave PAW DFT in our DFT code, at the one k-point (¼, ¼, ¼) and at the film's own fixed lattice. r²SCAN found the structures, with the middle of a smooth cutoff at 330 eV in the searches and then at 540 eV. HSE06, DD-PBE0 and HISS are single points at those structures, at 510 eV. DD-PBE0 has 1/ε∞ = 0.26 of exact exchange, by the film's calculated ε∞, and HISS is a double range-separated hybrid. An even number of electrons was relaxed without spin, and then tested for a lower magnetic state in r²SCAN, but not in the hybrids. \"HSE06, relaxed\" is no single point, but has each structure converged again in HSE06. At each charge DFT relaxed starting structures about the site. Where a first round of those gave a form of the wanted sort, with an even number of electrons, a learned potential proposed more. The lowest form of that sort was taken, which needn't be the lowest in the cell. Where hops were searched, it then settled, step by step, into any lower minimum that it reaches with its charge kept, either over less than 0.2 eV or, if that minimum is no hop away, by a way no higher than its lowest hop. The film wasn't annealed about it. At −1 it's the ion N³⁻ at the chosen O's site, or within 2.5 Å of it. At 0 that N has one hole, and at +1 it's bonded to a neighbouring O, wherever the two then lie. A lone N with two holes, or one that is bonded to several O, wasn't searched. A single hole counts as trapped if two atoms have at least 0.45 of its spin in r²SCAN, by Hirshfeld's moments. r²SCAN tends to spread a hole, and to distort the film too little about it. It may find none where a hybrid would, and the hybrids' single points may bind one too weakly. That, or a missed form, would make the correlation energy U too low. A formation energy has the Fermi level at the same method's conduction edge, counts N from ½N₂ and O from ½O₂ at rest, and has Kumagai and Oba's correction for a charge's images. A level (q/q′) is the Fermi level at which those charges' lowest forms tie. Unless they say otherwise, levels are counted from the same method's conduction edge in the perfect cell, with its atoms at rest, so a positive one is in the band. The valence edge is that cell's highest filled level, and a level under it means that the holes would rather be in the band. Two charges' forms may lie at different places, and what is calculated from both then includes the energy of that move. The edges are from a 2×2×2 mesh through Γ. Electrons that spread over more than a quarter of the atoms are the band's, and give no value. Atoms' charges and spins, lengths and harmonic wavenumbers are r²SCAN's, the last with all but the defect's own atoms held. A free energy adds the ideal gases, those atoms' modes and an O₂'s spin states, less the chosen O's three modes for each O of the film that those atoms include or replace, and no other change in the film's vibrations or edges. To see whether the glass itself had relaxed, each of r²SCAN's forms was undone and relaxed, which can miss a gain. A form one hop away wasn't, and may include one. It's the end of a hop that was recorded, and others may end lower. In, Ga and Zn count as bonded to O, F or N within 2.65, 2.35 and 2.5 Å, and to Cl within 0.35 more. Two anions are bonded within 2.1 Å, or 2.3 with Cl. A metal's count of O leaves out an added O₂. Its bond to O is broken or made if it passes that length by 0.15 Å on both sides. Coordinates are in Å from the middle of the defect's anions, or from the O that has most of a lone hole, as are a form's distances to the chosen site and to other forms. The film's change leaves out any atom that is added or taken out, with its bonds.", "film's_making": "The film is modelled by 7 cubic, periodic and stoichiometric cells of 168 atoms, with no surface and no hydrogen of their own. A learned potential cooled each from a melt, at 10 K/ps from 1,900 to 700 K, at no pressure. 1 more of this film's cells was dropped for beginning to crystallise. r²SCAN relaxed the cells to zero pressure, though a cube keeps a shear stress of about 1 GPa, and aged them: it put a vacancy (neutral, and +2) or a proton at each O, or a hydride beside each metal atom, relaxed, undid that and relaxed again, and kept any form that was over 0.04 eV lower with no O–O or metal–metal bond. A wider search can still find lower ones. A sputtered or ALD film isn't made so, and its structure may differ.", "known_errors": "At 30 sites of ten such defects in three compositions, r²SCAN's search was repeated with up to twice the starts and other random shakes. Of their 55 forms, 51 kept their energy within 0.05 eV. The other four differed by 0.3 to 0.5 eV (20 to 35% of r²SCAN's mean gap), two each way, so a search can miss a lower form. In cells four times as large, relaxed again in r²SCAN at the lower cutoff and with no new search, 55 formation energies moved by 0.13 eV, and 39 levels by 0.12 (root mean squares; both about 9% of that gap). Those of charged added O, of two holes and of two trapped electrons moved by up to 0.5. At the same structures, 16 r²SCAN levels differed in VASP by 0.04 eV, and 47 formation energies by 0.08 (root mean squares; 3 and 6% of that gap). From each method's conduction edge, 27 two-electron levels of added O, and of N, F or Cl in an O's place, lay on average 0.60 eV higher in r²SCAN than in the RPA with G₀W₀'s edge, and 0.42 higher in HSE06 (20 and 14% of G₀W₀'s gap). DD-PBE0's and HISS's differed from the RPA's by 2 and 4% of it (root mean squares).", "lab_check": "No energy or level of this defect in an amorphous film was compared with a measurement, so those and their trends with composition are unchecked. In crystals, the enthalpies of making Zn₃N₂, GaN and InN from their metals' oxides and N₂, with O₂ given off, were compared with measured ones, at 298 K and with r²SCAN's harmonic modes. HSE06's were 8% too low (0.39 eV for each N; a root mean square), which misses our bar of 0.2 eV, DD-PBE0's 8%, r²SCAN's 6% and HISS's 3%. HSE06's changes between metals were off by 22% of the measured changes, within our bar of 50%. In crystalline ZnO, the (0/−1) level's depth under the conduction edge was compared with a measured optical threshold. HSE06's was 45% too shallow (0.95 eV), which misses our bar of 0.3 eV, r²SCAN's 72%, DD-PBE0's 30% and HISS's 27%, though a threshold can overstate a level's depth. There HSE06 puts most of the neutral form's hole on N, as is observed. The level's change between oxides is unchecked. HSE06's gap of amorphous InGaZnO₄ is 21% under measured ones, and DD-PBE0's and HISS's are 8 to 9% over.", "cell": {"atoms": "In36 Ga12 Zn24 O96", "side_Å": 13.01, "film's_density_g/cm³": 6.19}, "site": "cell 5, site 82 (In3), an O that was chosen at random, apart from its cell's others", "that_O_in_the_perfect_film": {"its_metals_(and_how_many_O_each_has)": "In at 2.07 Å (6 O), In at 2.13 Å (6 O), In at 2.15 Å (6 O)", "Bader_charge_e": -1.3, "electron's_potential_energy_over_the_mean_at_O_eV": 0.74, "atoms_within_3.5_Å_of_it_xyz": "O 0.00 0.00 0.00; In -1.38 -0.60 -1.42; In 0.98 1.32 1.36; In 1.79 -0.74 -0.93; O 0.47 -1.02 -2.59; O 2.77 0.44 0.60; O 0.97 -0.29 2.75; O 1.22 3.00 0.02; O 2.20 1.24 -2.17; O -1.17 -2.83 -1.30; O -1.53 1.21 -2.71; O -3.35 -0.75 -0.34; O 2.59 -2.28 0.32; O -0.49 2.60 2.28"}, "cell's_gap_eV": {"r²SCAN": 1.22, "HSE06": 2.31, "DD-PBE0": 3.1, "HISS": 3.22, "HSE06, relaxed": 2.38}, "calculated_static_permittivity_in_the_correction": 13.9, "charges": [{"charge": "+1", "starting_structures": "42", "it_is": "N bonded to an O", "bonds": ["O–N at 1.531 Å"], "its_anions": [{"atom": "O", "its_metals_(and_how_many_O_each_has)": "Zn at 1.94 Å (4 O), In at 2.23 Å (6 O)", "Bader_charge_e": -0.9}, {"atom": "N", "its_metals_(and_how_many_O_each_has)": "Ga at 1.90 Å (3 O), In at 2.26 Å (5 O), In at 2.40 Å (5 O)", "Bader_charge_e": -0.89}], "from_the_chosen_site_Å": 3.03, "film's_change": {"furthest_move": "O by 2.36 Å", "move_over_0.5_Å": "13 O, 3 In and 3 Zn", "bonds_broken": "6 In–O, 1 Ga–O and 4 Zn–O", "bonds_made": "7 In–O, 2 Ga–O and 4 Zn–O"}, "atoms_within_3.5_Å_xyz": "O -0.10 -0.45 -0.61; N 0.10 0.45 0.61; Ga -0.16 -1.03 1.76; Zn -0.17 0.60 -2.24; In -0.76 2.47 0.04; In 2.27 1.41 0.20; In 1.49 -1.95 -1.08; O 0.92 2.14 -1.34; O 1.28 -2.20 1.53; O 2.81 -0.27 -0.97; O -1.99 1.44 -1.73; O -1.60 -2.21 1.99", "its_own_atoms'_wavenumbers_cm⁻¹": [756, 696, 479, 382, 311, 242], "highest_filled_Kohn–Sham_level,_where_it's_over_the_valence_edge_and_lies_at_the_defect,_from_the_conduction_edge_eV": {"r²SCAN": -0.62, "HSE06": -1.53, "DD-PBE0": -2.31, "HISS": -2.37, "HSE06, relaxed": -1.5}, "formation_energy_eV": {"r²SCAN": 4.89, "HSE06": 5.14, "DD-PBE0": 5.52, "HISS": 5.93, "HSE06, relaxed": 5.17}, "of_which_the_images'_correction_in_r²SCAN_eV": 0.06, "to_add_for_a_free_energy_eV": {"against": "1 bar of N₂ and 0.2 bar of O₂"}}, {"charge": "0", "starting_structures": "6, of which 1 shared their charge with a band, or had no bond to hold it", "its_anions": [{"atom": "N", "its_metals_(and_how_many_O_each_has)": "In at 2.12 Å (5 O), In at 2.18 Å (5 O), In at 2.22 Å (5 O)", "Bader_charge_e": -1.11, "spin": 0.85}], "atoms_with_at_least_0.1_of_the_hole's_spin": [{"atom": "N", "its_metals_(and_how_many_O_each_has)": "In at 2.12 Å (5 O), In at 2.18 Å (5 O), In at 2.22 Å (5 O)", "Bader_charge_e": -1.11, "spin": 0.85, "is_the_defect's_own_atom": true}], "from_the_chosen_site_Å": 0.1, "film's_change": {"furthest_move": "In by 0.09 Å"}, "atoms_within_3.5_Å_xyz": "N 0.00 0.00 0.00; In -1.37 -0.71 -1.45; In 1.09 1.27 1.40; In 1.84 -0.84 -0.93; O 0.51 -1.11 -2.61; O 2.86 0.36 0.60; O 1.03 -0.39 2.74; O 1.28 2.94 0.01; O -1.46 1.12 -2.74; O 2.23 1.16 -2.17; O -1.14 -2.95 -1.33; O -0.41 2.55 2.31; O -3.34 -0.86 -0.36", "formation_energy_eV": {"r²SCAN": 4.55, "HSE06": 4.59, "DD-PBE0": 4.59, "HISS": 4.67, "HSE06, relaxed": 4.59}}, {"charge": "−1", "starting_structures": "23", "it_is": "a nitride ion", "its_anions": [{"atom": "N", "its_metals_(and_how_many_O_each_has)": "In at 2.05 Å (5 O), In at 2.12 Å (5 O), In at 2.14 Å (5 O)", "Bader_charge_e": -1.5}], "from_the_chosen_site_Å": 0.26, "film's_change": {"furthest_move": "In by 0.22 Å", "bonds_made": "1 In–O"}, "atoms_within_3.5_Å_xyz": "N 0.00 0.00 0.00; In -1.30 -0.32 -1.55; In 0.99 1.47 1.16; In 1.79 -0.59 -1.03; O 1.10 -0.07 2.66; O 0.53 -0.85 -2.80; O 2.87 0.65 0.46; O -1.20 -2.74 -1.56; In -0.68 -1.12 3.14; O -0.58 -2.80 1.89; O -3.36 -0.57 -0.48; O 2.74 -2.10 0.19; O 1.30 3.22 -0.13", "its_own_atoms'_wavenumbers_cm⁻¹": [712, 463, 259], "highest_filled_Kohn–Sham_level,_where_it's_over_the_valence_edge_and_lies_at_the_defect,_from_the_conduction_edge_eV": {"r²SCAN": 0.2, "HSE06": -0.54, "DD-PBE0": -1.3, "HISS": -1.24, "HSE06, relaxed": -0.55}, "formation_energy_eV": {"r²SCAN": 5.09, "HSE06": 4.97, "DD-PBE0": 4.66, "HISS": 4.93, "HSE06, relaxed": 4.93}, "of_which_the_images'_correction_in_r²SCAN_eV": 0.11, "to_add_for_a_free_energy_eV": {"against": "1 bar of N₂ and 0.2 bar of O₂"}}], "between_the_charges'_forms_in_r²SCAN_Å": {"+1 and 0": 3.1, "+1 and −1": 2.9, "0 and −1": 0.3}, "levels_from_the_conduction_edge_eV": {"(+1/−1)": {"r²SCAN": 0.1, "HSE06": -0.09, "DD-PBE0": -0.43, "HISS": -0.5, "HSE06, relaxed": -0.12}, "(+1/0)": {"r²SCAN": -0.34, "HSE06": -0.56, "DD-PBE0": -0.93, "HISS": -1.26, "HSE06, relaxed": -0.58}, "(0/−1)": {"r²SCAN": 0.53, "HSE06": 0.38, "DD-PBE0": 0.07, "HISS": 0.27, "HSE06, relaxed": 0.34}}, "those_levels_over_the_valence_edge_eV": {"(+1/−1)": {"r²SCAN": 1.31, "HSE06": 2.22, "DD-PBE0": 2.67, "HISS": 2.72, "HSE06, relaxed": 2.26}, "(+1/0)": {"r²SCAN": 0.88, "HSE06": 1.76, "DD-PBE0": 2.17, "HISS": 1.96, "HSE06, relaxed": 1.8}, "(0/−1)": {"r²SCAN": 1.75, "HSE06": 2.69, "DD-PBE0": 3.17, "HISS": 3.49, "HSE06, relaxed": 2.73}}, "correlation_energy_U,_the_second_electron's_level_less_the_first's_eV": {"r²SCAN": 0.87, "HSE06": 0.94, "DD-PBE0": 0.99, "HISS": 1.53, "HSE06, relaxed": 0.93}, "stablest_of_these_charges_at_the_conduction_edge,_before_any_hop": {"r²SCAN": "0", "HSE06": "0", "DD-PBE0": "0", "HISS": "0", "HSE06, relaxed": "0"}, "those_methods_agree_on_it": true, "formation_energy_of_this_site's_bare_vacancy,_before_any_settling_elsewhere,_by_charge_eV": {"+2": {"r²SCAN": 2.3, "HSE06": 2.41, "DD-PBE0": 3.1, "HISS": 3.29, "HSE06, relaxed": 2.48}, "0": {"r²SCAN": 3.62, "HSE06": 3.44, "DD-PBE0": 3.47, "HISS": 3.91, "HSE06, relaxed": 3.44}}, "energy_of_filling_it_from_½N₂,_with_electrons_at_the_conduction_edge_eV": {"from charge 0 to −1": {"r²SCAN": 1.46, "HSE06": 1.53, "DD-PBE0": 1.18, "HISS": 1.02, "HSE06, relaxed": 1.49}, "from charge +2 to −1": {"r²SCAN": 2.78, "HSE06": 2.56, "DD-PBE0": 1.56, "HISS": 1.64, "HSE06, relaxed": 2.45}}, "notes": ["At charge +1, the film doesn't go back once the defect is undone, but in r²SCAN stays 0.42 eV over where it began.", "At charge −1, in r²SCAN, the highest filled level lies over the conduction edge or within 0.3 eV of it, so in a larger cell the band may take its electrons."], "note_on_the_runs": "A run of rough relaxations has up to four, with the time of all and the steps of the longest.", "run_times": ["rough r²SCAN relaxations of a search, in our DFT code, 34 runs (168 atoms): 69 to 2,402 s each on 4 vCPUs (AMD EPYC, Intel Xeon).", "relaxations with a learned potential, and not DFT, 2 runs (168 atoms): 6 to 7 s each on one shared H100.", "r²SCAN relaxation and single point, in our DFT code, 5 runs (168 atoms): 153 to 225 s each on 8 vCPUs (AMD EPYC).", "single points in HSE06, DD-PBE0, HISS, with the search for lower states, in our DFT code, 3 runs (168 atoms): 63 to 105 s each on one H100.", "HSE06 relaxation and single point, in our DFT code, 3 runs (168 atoms): 23 to 47 s each on one H100.", "r²SCAN force constants by finite differences, in our DFT code, 3 runs (168 atoms): 319 to 1,185 s each on 8 vCPUs (AMD EPYC, Intel Xeon).", "the molecule N₂ in each method, with its modes, in our DFT code (2 atoms): 130 s on 8 vCPUs (AMD EPYC).", "the molecule O₂ in each method, in our DFT code (2 atoms): 46 s on one H200.", "rough r²SCAN relaxations of a search, in our DFT code (168 atoms): 72 s on 8 vCPUs (AMD EPYC).", "single points in HSE06, DD-PBE0, HISS, with the search for lower states, in our DFT code (168 atoms): 47 s on one H200.", "HSE06 relaxation and single point, in our DFT code (168 atoms): 25 s on one H200.", "single points in r²SCAN, HSE06, DD-PBE0, HISS, with the search for lower states, in our DFT code (168 atoms): 123 s on one H200.", "single points in HSE06, with the search for lower states, in our DFT code (168 atoms): 37 s on one H200."]}